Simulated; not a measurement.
{"formula": "C12H17NO6", "space_group": "P2_1", "property": "relaxed structure and formation energy", "method": {"name": "r²SCAN+rVV10", "program": "dft", "known_error": "On molecular and organic crystals with hydrogen in our tests, none with a Hubbard U, it put 14 formation energies 0.1 eV per atom below their measured enthalpies, and made volumes 5% too small, on average. Its competing phases and elements may have used any of our builds. Put on one zero, their energies agreed within 0.13 meV per atom in nine of ten, but about one magnetic run in fifty ended in another state."}, "notes": ["The hull is built from a list of measured and predicted phases of these elements, in the same method. Most of those were relaxed by a learned potential and then loosely by DFT, which in a few left the potential's cell as it was.", "The formation energy leaves out zero-point energy, which matters with so much hydrogen, and in our tests those of compounds rich in N–H bonds lay 0.06 to 0.19 eV per atom below their measured enthalpies.", "An organic compound can lie far above the hull and still keep, since its bonds change only over high barriers.", "The groups are judged by their atoms' distances, and leave out bonds to metals.", "A label such as C1 counts that element's sites, in the structure's order.", "The formation energy is relative to graphite, H₂ molecules, O₂ molecules and N₂ molecules.", "Our list of phases has no other structure of this formula, so none was compared.", "The gap in r²SCAN+rVV10 is typically 20 to 30% too narrow, by our tests."], "structure": {"cell": {"a": 6.32, "b": 13.448, "c": 7.467, "beta": 108.56}, "sites": [["C", "2a", 0.0122, 0, 0.1804], ["C", "2a", 0.1306, 0.8034, 0.8595], ["C", "2a", 0.1738, 0.8339, 0.6775], ["C", "2a", 0.2285, 0.4699, 0.8525], ["C", "2a", 0.2741, 0.113, 0.8348], ["C", "2a", 0.3062, 0.1069, 0.6591], ["C", "2a", 0.322, 0.7557, 0.6251], ["C", "2a", 0.362, 0.7871, 0.4429], ["C", "2a", 0.3608, 0.5097, 0.2026], ["C", "2a", 0.3901, 0.5168, 0.0256], ["C", "2a", 0.4262, 0.0685, 0.9913], ["C", "2a", 0.4878, 0.0544, 0.6408], ["H", "2a", 0.0253, 0.0808, 0.1892], ["H", "2a", 0.0696, 0.975, 0.0647], ["H", "2a", 0.1214, 0.9683, 0.3119], ["H", "2a", 0.1512, 0.3327, 0.4194], ["H", "2a", 0.1472, 0.6501, 0.4753], ["H", "2a", 0.1309, 0.152, 0.851], ["H", "2a", 0.1587, 0.3301, 0.7344], ["H", "2a", 0.1731, 0.3308, 0.9636], ["H", "2a", 0.1911, 0.1427, 0.5363], ["H", "2a", 0.2654, 0.9045, 0.7043], ["H", "2a", 0.2217, 0.4681, 0.2201], ["H", "2a", 0.2512, 0.7688, 0.1674], ["H", "2a", 0.2782, 0.4893, 0.7301], ["H", "2a", 0.4088, 0.3351, 0.9046], ["H", "2a", 0.4039, 0.0743, 0.129], ["H", "2a", 0.4832, 0.7538, 0.7371], ["H", "2a", 0.4881, 0.5477, 0.496], ["O", "2a", 0.0293, 0.3455, 0.4703], ["O", "2a", 0.0669, 0.2915, 0.146], ["O", "2a", 0.2135, 0.7497, 0.2931], ["O", "2a", 0.2222, 0.6605, 0.6086], ["O", "2a", 0.3017, 0.7943, 1.0047], ["O", "2a", 0.4868, 0.3429, 0.5603], ["N", "2a", 0.2444, 0.3582, 0.8658]], "relaxed_in": "r²SCAN+rVV10", "before_relaxation": {"source": "a measured one from the Crystallography Open Database", "space_group": "P2_1", "cell": {"a": 6.343, "b": 13.945, "c": 7.502, "beta": 107.66}, "sites": [["C", "2a", 0.0021, 0, 0.1751], ["C", "2a", 0.1254, 0.8031, 0.8506], ["C", "2a", 0.1674, 0.8303, 0.6664], ["C", "2a", 0.2375, 0.4701, 0.8578], ["C", "2a", 0.2835, 0.1136, 0.8315], ["C", "2a", 0.3139, 0.1032, 0.6562], ["C", "2a", 0.3147, 0.7556, 0.6132], ["C", "2a", 0.3549, 0.7854, 0.4304], ["C", "2a", 0.3671, 0.5046, 0.2061], ["C", "2a", 0.395, 0.5151, 0.0301], ["C", "2a", 0.4288, 0.0703, 0.9866], ["C", "2a", 0.4879, 0.0482, 0.6382], ["H", "2a", 0.0145, 0.0698, 0.1893], ["H", "2a", 0.0502, 0.9802, 0.0682], ["H", "2a", 0.0959, 0.9692, 0.2891], ["H", "2a", 0.1403, 0.3295, 0.4353], ["H", "2a", 0.1607, 0.6484, 0.4885], ["H", "2a", 0.1631, 0.1505, 0.8446], ["H", "2a", 0.1762, 0.336, 0.7587], ["H", "2a", 0.1898, 0.3416, 0.9597], ["H", "2a", 0.2159, 0.1337, 0.5498], ["H", "2a", 0.2454, 0.8935, 0.6836], ["H", "2a", 0.2477, 0.4673, 0.2198], ["H", "2a", 0.2491, 0.7611, 0.1875], ["H", "2a", 0.2828, 0.4903, 0.7468], ["H", "2a", 0.3953, 0.3436, 0.9037], ["H", "2a", 0.408, 0.0783, 0.1059], ["H", "2a", 0.4605, 0.7545, 0.7135], ["H", "2a", 0.4918, 0.5402, 0.4813], ["O", "2a", 0.0345, 0.3395, 0.4783], ["O", "2a", 0.0698, 0.2938, 0.1504], ["O", "2a", 0.2124, 0.7477, 0.2832], ["O", "2a", 0.2191, 0.663, 0.6013], ["O", "2a", 0.296, 0.7942, 0.9919], ["O", "2a", 0.4964, 0.3404, 0.5727], ["N", "2a", 0.251, 0.3621, 0.8713]]}}, "values": {"formation_energy_eV_per_atom": -0.446, "energy_above_hull_meV_per_atom": 148, "cohesive_energy_eV_per_atom": 4.73, "band_gap_eV": 4.62, "gap_is_direct": true, "least_direct_gap_eV": 4.62, "density_g_per_cm3": 1.5, "volume_Å3_per_atom": 8.36, "magnetic_order": "none", "covalent_groups_of_non_metals_per_formula_unit": {"C8H12N": 1, "C4H5O6": 1}, "dimensions_of_bonding": 1, "is_polar": true, "nearest_neighbours_Å": {"H–O": 0.97, "H–N": 1.03, "C–H": 1.08, "C–O": 1.22, "C–C": 1.39}, "neighbours": {"C1": "3 H at 1.09 Å and 1 C at 1.52 Å", "C2 and C8": "2 O at 1.22 to 1.31 Å (125 to 126° apart) and 1 C at 1.52 to 1.53 Å", "C3 and C7": "1 H at 1.09 to 1.10 Å, 1 O at 1.41 Å and 2 C at 1.52 to 1.54 Å", "C4": "1 H at 1.09 Å, 1 N at 1.51 Å and 2 C at 1.51 and 1.52 Å", "C5, C6, C9, C11 and C12": "1 H at 1.08 to 1.09 Å and 2 C at 1.39 to 1.40 Å (C–C–C 120 to 121°)", "C10": "3 C (1 at 1.39, 1 at 1.40 and 1 at 1.51 Å)", "H1, H2, H3, H6, H9, H10, H11, H13, H15, H16 and H17": "1 C at 1.08 to 1.10 Å", "H4 and H5": "1 O at 0.97 to 0.98 Å, facing 1 O at 2.02 to 2.04 Å (O–H···O 117°)", "H7, H8 and H14": "1 N at 1.03 to 1.04 Å, facing 1 O at 1.78 to 1.89 Å (N–H···O 151 to 175°)", "H12": "2 O at 1.07 and 1.39 Å (179° apart)", "O1, O3 and O4": "1 H at 0.97 to 1.07 Å and 1 C at 1.31 to 1.41 Å", "O2 and O6": "1 C at 1.22 to 1.25 Å", "O5": "1 C at 1.27 Å and 1 H at 1.39 Å", "N": "3 H (2 at 1.03 and 1 at 1.04 Å) and 1 C at 1.51 Å"}, "lowest_mixture_of_other_formulas": [{"formula": "H2O", "space_group": "R-3", "share_of_atoms": 0.417, "formation_energy_eV_per_atom": -1.067, "structure_is_from": "the Materials Project"}, {"formula": "C", "share_of_atoms": 0.319}, {"formula": "NH3·H2O", "space_group": "Pbca", "share_of_atoms": 0.194, "formation_energy_eV_per_atom": -0.675}, {"formula": "CH4", "space_group": "I-43m", "share_of_atoms": 0.069, "formation_energy_eV_per_atom": -0.258, "structure_is_from": "the Materials Project"}], "energy_above_that_mixture_meV_per_atom": 148}, "measured": ["Measured at 150 K: a = 6.343 Å, b = 13.945 Å, c = 7.502 Å and β = 107.66° (Turkington et al., Acta Crystallographica B, 2005; COD 2100133). The relaxed volume is 4.8% smaller. In the measured cell, the relaxed fractional coordinates put every atom but H within 0.10 Å of its measured place, and every H within 0.23 Å. A measured place of H is often rough, above all where it was found with X-rays, which hardly see H and put it too near the atom that it is bonded to."], "notes_on_the_results": {"notes": ["DFT reaches this structure both by itself and after a learned potential has taken the relaxation's first steps. No distortion of lower symmetry was looked for, except any that an order of spins or orbitals brings, so the crystal may be unstable against one.", "The strongest bonds, judged by their lengths, form chains and separate C₈H₁₂N groups, and the shortest contact between those is H–O at 1.78 Å. Between atoms other than H it is O–O at 2.75 Å.", "No moments survive from a start with parallel spins.", "The band gap is direct, at the zone-boundary point k = (0.5, 0, −0.5). Here k is in the reciprocal axes of the conventional cell."]}, "run_times": {"relaxation_and_ground_state": ["The learned potential PET-MAD, first guess at the structure, which DFT may not use (72 atoms): 72 s on 4 vCPUs (Intel Xeon).", "r²SCAN+rVV10 single point, 2 runs (72 atoms, 20 k-points, spin-polarised): 33 to 36 s each on 16 vCPUs (Intel Xeon).", "r²SCAN+rVV10 relaxation, 4 runs (72 atoms): from 30 s (12 k-points, 7 steps) to 90 s (12 k-points, 14 steps) on 16 vCPUs (Intel Xeon), summing to 4.0 min.", "r²SCAN+rVV10 single point with band energies, 2 runs (72 atoms, 18 k-points): 16 s (bands at 20 k-points) and 39 s (bands at 50 k-points) on 16 vCPUs (Intel Xeon).", "Together these used 1.7 vCPU-hours."]}}